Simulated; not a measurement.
{"material": "amorphous Al₆₉Ba₁₇Hf₁₄ oxide", "nominal_atomic_percent": {"Al": 27.77, "Ba": 6.84, "Hf": 5.63, "O": 59.76}, "how_its_cells_were_made": "The learned potential PET-MAD-S 1.6 cooled 6 melts of about 101 atoms (starting temperature 3300 to 3700 K) at 72 to 82 K/ps, with its pressure corrected to DFT's, to 45% of their starting temperature, and then to 300 K in a few ps. VASP, in r²SCAN+rVV10 without spin, then relaxed each glass's atoms and volume at 0 K. Springs kept the hot anions from pairing. So fast a quench leaves more disorder than a real glass has, and the composition may really crystallise or unmix.", "cell": "Number 1 of 6. One cell's values scatter about the glass's.", "atoms_in_the_cell": {"Al": 28, "Ba": 7, "Hf": 6, "O": 61}, "structure": {"method": "A learned potential's quench, last relaxed in r²SCAN+rVV10 by our DFT code.", "cubic_cell_side_angstrom": 11.223, "positions_angstrom": {"Al": [[4.44, 10.16, 1.45], [10.05, 11.05, 7.67], [3.91, 7.82, 8.55], [10.96, 5.88, 2.77], [3.87, 1.28, 10.68], [1.96, 11.14, 2.95], [2.83, 7.94, 0.12], [9.08, 4.47, 0.97], [2.45, 5.67, 4.57], [5.63, 2.82, 8.31], [3.19, 2.44, 6.31], [4.01, 7.62, 2.98], [5.27, 4.76, 3.61], [8.48, 2.59, 6.78], [8.07, 4.28, 9.63], [10.01, 2.37, 9.58], [9.55, 5.7, 7.26], [3.59, 5.05, 7.67], [9.14, 10.79, 10.49], [0.9, 8.21, 3.82], [10.98, 8.16, 0.55], [8.62, 6.86, 10.31], [10.27, 8.39, 5.83], [8.89, 7.81, 3.37], [0.96, 4.0, 7.66], [1.36, 6.85, 7.05], [1.45, 1.21, 8.54], [7.43, 9.11, 0.79]], "Ba": [[1.55, 4.2, 0.02], [6.77, 1.83, 1.11], [6.51, 7.04, 6.43], [6.1, 10.43, 8.96], [5.31, 5.95, 11.06], [3.1, 9.98, 6.07], [9.76, 0.33, 4.31]], "Hf": [[0.76, 10.83, 10.89], [8.46, 4.2, 4.16], [0.87, 3.16, 4.1], [3.59, 2.32, 2.84], [6.29, 9.8, 3.97], [6.13, 1.53, 5.01]], "O": [[0.79, 5.25, 4.07], [6.03, 9.49, 1.88], [1.7, 1.32, 3.99], [0.1, 5.55, 7.45], [8.6, 5.8, 8.77], [10.26, 0.96, 10.59], [10.22, 9.98, 6.36], [10.29, 8.62, 4.07], [1.58, 3.32, 6.1], [2.29, 4.47, 8.66], [4.11, 8.27, 10.21], [10.23, 2.99, 3.88], [4.88, 8.8, 7.49], [3.6, 4.41, 4.19], [7.69, 10.76, 0.18], [2.49, 7.21, 3.77], [10.27, 7.03, 10.71], [8.1, 3.79, 2.23], [7.37, 8.09, 10.54], [6.37, 3.95, 9.43], [1.94, 3.33, 2.42], [0.38, 11.06, 8.63], [8.78, 10.68, 8.81], [9.29, 3.42, 10.8], [8.75, 2.99, 8.52], [5.5, 3.02, 3.12], [3.51, 8.67, 1.63], [0.72, 7.75, 5.69], [9.34, 6.08, 3.55], [1.53, 9.8, 3.89], [2.67, 5.85, 6.32], [6.67, 2.12, 7.04], [4.65, 6.21, 8.34], [2.62, 1.14, 7.3], [9.21, 7.22, 6.53], [10.28, 9.75, 0.08], [4.11, 1.81, 4.98], [3.73, 0.14, 2.62], [4.01, 2.39, 0.84], [7.66, 8.52, 4.44], [7.97, 5.44, 11.19], [1.34, 8.87, 11.15], [9.0, 4.34, 6.28], [4.7, 8.67, 4.22], [6.91, 0.47, 3.41], [4.34, 3.52, 7.2], [8.62, 8.31, 1.76], [10.69, 4.82, 1.47], [7.98, 2.38, 4.97], [0.28, 7.48, 2.19], [4.53, 10.99, 11.19], [4.92, 1.63, 9.34], [9.71, 1.31, 6.77], [5.89, 10.88, 5.64], [2.16, 1.07, 10.16], [5.0, 6.21, 2.64], [1.13, 0.15, 1.46], [2.77, 6.25, 0.35], [6.66, 5.02, 4.64], [2.22, 7.89, 8.09], [0.33, 2.68, 8.7]]}}, "density": {"method": "The volume that VASP's r²SCAN+rVV10 gave after the learned potential's quench.", "known_error": "It was 4% from the measured density (root mean square) in 45 oxide glasses and dense films.", "g_per_cm3": 4.42}, "thermal_conductivity": {"method": "Calculated by the harmonic theory of Allen and Feldman, in r²SCAN+rVV10 without spin, by our plane-wave PAW DFT code. That relaxed the cell's atoms again at its volume, to 0.003 eV/Å, and found its force constants by perturbation theory, at 500 eV and Γ. They were interpolated to 4×4×4 wavevectors, with the long-ranged forces of the Born charges. A mode's diffusivity sums its couplings to the others by the heat flux, and we gave that sum's delta function a Gaussian's standard deviation of 1.2 meV, which is four spacings of the lower half of the modes. The modes have Bose–Einstein statistics, and the structure is frozen at every temperature. Anharmonicity, the long free paths of sound waves, any electrons' heat and a film's interfaces are left out.", "known_error": "It usually reads low, and it failed its check on films. For about 55 bulk oxide glasses at room temperature, it gave a median 0.8 of the measured value, and 0.65 to 1.1 for eight in ten. About a quarter of those were measured as diffusivities, which we multiplied by our own heat capacities. For 19 oxide and nitride films the median was 0.8 too, but that range was 0.5 to 1.6, and it predicted the changes between one laboratory's films no better than assuming none. In–Zn and In–Ga–Zn oxides read 0.45 to 0.75, and no oxide of Hf or Zr could be checked. Other temperatures are nearly unchecked, and the cold values can be much lower still, as Si₃N₄'s was at 100 K.", "at_300_k_w_per_m_k": 0.777, "along_x_y_and_z_at_300_k_w_per_m_k": [0.783, 0.776, 0.772], "by_temperature_w_per_m_k": {"100 K": 0.36, "150 K": 0.514, "200 K": 0.629, "250 K": 0.714, "300 K": 0.777, "400 K": 0.859, "500 K": 0.908, "600 K": 0.937}}, "dielectric_response": {"method": "Perturbation theory in r²SCAN+rVV10 by our DFT code, on a shifted 2×2×2 mesh, with the ions' part from the harmonic modes at Γ. One soft mode can dominate that part in a cell.", "known_error": "These weren't themselves checked against measurements. In 356 oxide cells both constants were a median 2% above those of a method in VASP, whose static constant erred by about 25% against measured oxides. That one was 1.6 to 1.8 times too high for five of nine films with much La or Zr, and only 0.4 to 0.6 of the four highest measured constants, those of Nb₂O₅, SrTa₂O₆, LaLuO₃ and a bismuth borate.", "electronic_dielectric_constant": 2.95, "static_dielectric_constant": 9.66, "mean_born_charges_e": {"Al": 2.64, "Ba": 2.65, "Hf": 4.29, "O": -1.94}}, "run_times": ["r²SCAN+rVV10 relaxation, perturbation theory with a field and Allen–Feldman sums in our DFT code (102 atoms): 876 s on 16 vCPUs (Intel Xeon)."]}